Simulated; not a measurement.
{"formula": "VO(SeO3)·H2O", "space_group": "P-1", "property": "lattice thermal conductivity", "of": {"temperature_K": 600}, "method": {"name": "the phonons' Boltzmann equation with three-phonon, four-phonon and isotope scattering but none by spins, and wave-like tunnelling between branches, on forces from r²SCAN+U+rVV10", "program": "The DFT code, phono3py 4.13 and FourPhonon 1.3, with our own scripts for the force constants", "known_error": "In our tests near 300 K, some in PBEsol, crystals that were too anharmonic for this method or had imaginary modes came out at 0.3 to 4 times the measured value."}, "notes": ["The crystal is taken as perfectly ordered, and any mixing of its elements on one kind of site, as in a solid solution, would usually lower the conductivity, and greatly if their masses differ widely.", "The forces are those of the antiferromagnetic state that was calculated, at 0 K. Heat that the spins carry is left out, and so is their scattering of phonons. That scattering would lower the lattice's part, above all where the spins are disordered. In our test at 300 K, MnF₂, MnO and MnTe, and NiO and Fe₂O₃ with a U, came out at 0.7 to 1.4 times their measured conductivities, but Cr₂O₃ at 3.4 times.", "An element's sites are numbered in the order in which the structure lists them.", "Wavevectors q are in the reciprocal axes of the conventional cell.", "The remaining notes are on the crystal's structure and ground state.", "r²SCAN+U+rVV10 can choose the wrong magnetic order, or give one to a crystal that really has none.", "A U can give moments to a compound with one d electron that really has none, as it does the metal SrVO₃, and VO₂, whose ions really pair."], "caution": "Some of these results are doubtful; see the notes after them.", "structure": {"cell": {"a": 5.815, "b": 6.062, "c": 6.291, "alpha": 93.61, "beta": 101.22, "gamma": 116.16}, "sites": [["V", "2i", 0.2272, 0.2091, 0.1891], ["H", "2i", 0.3122, 0.7974, 0.0496], ["H", "2i", 0.4777, 0.8893, 0.2938], ["Se", "2i", 0.1524, 0.3082, 0.6596], ["O", "2i", 0.1105, 0.4016, 0.2102], ["O", "2i", 0.1271, 0.1111, 0.8584], ["O", "2i", 0.3071, 0.192, 0.5129], ["O", "2i", 0.3611, 0.9201, 0.1787], ["O", "2i", 0.3977, 0.5776, 0.8066]], "relaxed_in": "r²SCAN+U+rVV10 (U = 1 eV on V)", "starting_structure": "a calculated one from the Materials Project"}, "values": {"conductivity_W_per_m_K": null}, "ground_state": {"method": "r²SCAN+U+rVV10", "program": "dft", "energy_above_hull_meV_per_atom": 8, "magnetic_order": "antiferromagnetic", "kind_of_order_is_decided_in_this_method": false}, "notes_on_the_results": {"notes": ["The conductivity isn't settled, since at 600 K the calculated widths of its phonons are on average 94.3% of their frequencies, counting none as over 100%, and we trust this perturbation theory only up to 8%. Without four-phonon scattering, whose calculated rates are unsure once they are so high, the mean width would be 9.2%. The fitted force constants give no imaginary phonon.", "Much of the heat would pass by tunnelling between modes, which this method overestimates in a crystal of weakly bound layers, chains or molecules. The solution itself came to 0.59 W/(m K), as a mean over directions. That and the figures below may be far off, and count as no values. In our tests, crystals that were too anharmonic mostly came out at 0.4 to 0.9 times their measured conductivities, but CuI at 4 times. The force constants were fitted to the forces in 70 randomly displaced supercells, with Born charges found by perturbation theory with PBEsol+U, on the crystal as relaxed in that, with a U of 2.4 eV on V.", "By direction, the solution came to 0.57 W/(m K) along a, 0.66 along b and 0.65 along c, and its principal values are 0.11, 0.69 and 0.97. The lowest lies 39° from the normal to b and c. The lowest isn't settled, since much of it is tunnelling between modes, which this method overestimates across weakly bound layers or chains.", "The heat capacity is 3.19 MJ/(m³ K). In displacements as large as classical thermal motion's, the cubic forces are 24% of the harmonic ones. The strongest bonds set that figure, which says little of a loosely held atom. Over all the modes, most of which carry little heat, the phonons' widths are on average 94.3% of their frequencies, and would be 9.2% without four-phonon scattering. Four-phonon collisions make 92% of the scattering of those that carry the heat.", "Half of the heat is carried by phonons below 749 cm⁻¹, and nine tenths below 1016, in a spectrum that reaches 3693 and whose widest gap runs from 1664 to 3468. Half is carried by free paths of over 0.07 nm, in modes that hold 0.78% of the heat capacity. Half is carried by phonons that are faster than 2.6 km/s, and half by those that live longer than 0.03 ps. These medians follow whichever modes still carry the heat, so more scattering can raise them.", "By frequency, in steps of 200 cm⁻¹ from zero, the shares of the heat are 35, 2, 2, 13, 27 and 20%, with 1% above 1200. By branch, counted from the lowest at each wavevector, the first 6 carry 6, 13, 13, 0, 0 and 0%, and the other 48 together 68%.", "These are the 8 modes with the largest shares of the heat on this mesh of 441 wavevectors, each with its number of equivalent wavevectors, its frequency, speed and lifetime, and their joint share: branch 3 at q = (1/9, 0, 0), ×2, 38 cm⁻¹, 5.9 km/s, 0.06 ps, 5.0%; branch 46 at q = (0, 0, 1/7), ×2, 847 cm⁻¹, 5.7 km/s, 0.08 ps, 3.5%; branch 47 at q = (1/9, 0, 0), ×2, 1000 cm⁻¹, 4.3 km/s, 0.09 ps, 1.9%; branch 46 at q = (0, 1/7, 0), ×2, 868 cm⁻¹, 6.0 km/s, 0.04 ps, 1.8%; branch 48 at q = (1/9, 0, −1/7), ×2, 1005 cm⁻¹, 3.8 km/s, 0.10 ps, 1.6%; branch 2 at q = (1/9, 0, 0), ×2, 24 cm⁻¹, 3.3 km/s, 0.06 ps, 1.6%; branch 3 at q = (0, 0, 1/7), ×2, 51 cm⁻¹, 6.3 km/s, 0.01 ps, 1.4%; branch 46 at q = (1/9, 0, −1/7), ×2, 852 cm⁻¹, 5.7 km/s, 0.03 ps, 1.4%. The modes nearest Γ also stand for the longer waves that the mesh misses, so their shares, and those of the lowest frequencies, depend on the mesh. The four-phonon rates are sampled at random, so the lifetime and share of a mode that is scattered mostly that way can be far off.", "It would be 190% higher without four-phonon scattering, the same with one isotope of each element, and the same by relaxation times. The rise without four-phonon scattering is more than those collisions' share suggests, partly since it rests on modes with little other scattering, which are sampled coarsely. Tunnelling between modes gives 99% of it, or 0.58 W/(m K), which is left out of the shares of the heat above. In grains of 100 nm, whose walls scatter every phonon, it is 0.59 W/(m K), or 100% as much. That includes 0.58 W/(m K) of tunnelling, which was calculated again with the walls' scattering added to the modes' widths. Of the heat in those grains, tunnelling aside, half is carried below 748 cm⁻¹ and nine tenths below 1016, and the lowest three branches carry 32%. Tunnelling isn't calculated again for the mean values without four-phonon scattering and with one isotope of each element, but is held at 0.58 W/(m K).", "By the fitted force constants, the lowest optical mode at Γ is 113 cm⁻¹, with 46% of its kinetic energy on O (27% on O1 and 13% on O5), 27% on Se and 27% on V; and the lowest mode of the waves that double the cell, at q = (1/2, 1/2, 0), is 40 cm⁻¹, moving the atoms mostly along c, with 42% of its kinetic energy on Se, 33% on O (10% on O5) and 24% on V. A mode can be low because its atoms are heavy, so these shares needn't show which atom is held most loosely.", "At 600 K its phonons are strongly damped. Heat then also shifts their frequencies, which is left out, and can change the value by a third or more. The widths and the four-phonon share may be too high, and the conductivity too low, since the crystal has stiff bonds, with phonons up to 3693 cm⁻¹, and where such bonds swing, as in a molecular ion, this method can overstate four-phonon scattering. Hydrogen's zero-point motion is large, and its effect on the force constants is left out. In our test, r²SCAN gave LiH 1.5 times its measured conductivity, and NaH 3 times a pressed pellet's.", "A separate calculation of its harmonic spectrum, by frozen waves, found no imaginary mode at its own wavevectors.", "The remaining notes are on the crystal's structure and ground state.", "The magnetic order is undecided, since the lowest states are too close to rank with confidence.", "The gap depends on the order: in r²SCAN+U+rVV10 and on the same k-points, another state, with a net moment of 1.0 μB per formula unit, has a gap that is 0.19 eV narrower."]}, "run_times": {"this_property": ["Drawing of randomly displaced supercells: 7 s on 4 vCPUs (AMD EPYC).", "r²SCAN+U+rVV10 single point, 74 runs (spin-polarised): from 18 s (108 atoms, 2 k-points) to 1.8 min (180 atoms, 6 k-points) on 16 vCPUs (AMD EPYC), summing to 56 min.", "PBEsol+U single point, 2 runs (36 atoms, 32 k-points, spin-polarised): 10 to 13 s each on 16 vCPUs (AMD EPYC).", "PBEsol+U search for the lowest filling of the orbitals (36 atoms, 8 k-points, spin-polarised, light settings): 23 s on 4 vCPUs (AMD EPYC).", "PBEsol+U relaxation, 2 runs (36 atoms, spin-polarised): 35 s (108 k-points, 2 steps) and 45 s (32 k-points, 13 steps) on 16 vCPUs (AMD EPYC).", "PBEsol+U single point with band energies, 3 runs (36 atoms, 108 k-points, spin-polarised): from 35 s (bands at 45 k-points) to 45 s (bands at 107 k-points) on 16 vCPUs (AMD EPYC), summing to 2.0 min.", "PBEsol+U DFPT permittivity and Born charges with their ground state (36 atoms, 48 k-points, further k-points of its own for the field's response, spin-polarised): 89 s on 16 vCPUs (AMD EPYC).", "phono3py and FourPhonon, phonon Boltzmann transport with three-phonon scattering and randomly sampled four-phonon processes, after a fit of force constants to given forces (18 atoms, 441 three-phonon q-points): 18 min on 16 vCPUs (AMD EPYC).", "Together these used 21 vCPU-hours."]}}